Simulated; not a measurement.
{"title": "Selective deposition: MoCl₅ [molybdenum pentachloride] on a layer of the inhibitor BuNH₂ [butylamine] on amorphous Si₃N₄ with 4.3 NH₂ and 4.3 NH per nm²", "layer": {"each_molecule_binds_by": "BuNH₂ → C₄H₁₁N*", "note": "The layer is taken as given here, whether or not it would form and last at a process's temperature."}, "notation": "A star marks what is bound to the surface, and an inhibitor's group is written as its formula in square brackets.", "series": [{"series": "Selective deposition: MoCl₅ [molybdenum pentachloride] on a layer of BuNH₂ [butylamine] on each surface", "what_changes": "the surface"}, {"series": "Selective deposition: each precursor on a layer of BuNH₂ [butylamine] on amorphous Si₃N₄ with 4.3 NH₂ and 4.3 NH per nm²", "what_changes": "the precursor"}, {"series": "Selective deposition: MoCl₅ [molybdenum pentachloride] on a layer of each inhibitor on amorphous Si₃N₄ with 4.3 NH₂ and 4.3 NH per nm²", "what_changes": "the inhibitor"}], "method": {"slab": "The slab was cut from a glass that learned NEP potentials quenched from the melt, and that r²SCAN+rVV10 relaxed to zero stress. Its lower part is held, and the cut bonds there are capped with H. The learned PET-MAD-S 1.6 annealed both the glass and the slab's top, and r²SCAN+rVV10 then chose among several forms. Learned potentials proposed the layer's packing. For this record DFT relaxed all but the 39 held atoms of the slab's 137 (Si₃₁C₈H₅₀N₄₈), in a periodic cell of 10.73 by 10.87 Å at 87° (1.16 nm²) that is 27.5 Å high. Those atoms and that height are the full layer's.", "dft": "Plane-wave PAW DFT, with a cutoff of 510 eV (around which the plane waves fade out), the Γ point alone, Gaussian smearing of 0.01 eV and a dipole correction. Each gas is one molecule in a box, at the same cutoff. Structures were converged on r²SCAN+rVV10's own forces, to 0.05 eV/Å, or at worst 0.1, unless a doubt says otherwise, by our optimiser, in which a learned potential only chooses the next point. Each energy is then a single point with a search for lower electronic states, magnetic ones included. The values in HSE06-D3(BJ), optB88-vdW and rev-vdW-DF2 are such single points on r²SCAN+rVV10's structures, and not those methods' own minima or saddles.", "search": "The structures were proposed by the potential PET-MAD (PET-MAD-S 1.6, learned from r²SCAN without spin), with D3(BJ) added. For binding, the whole precursor was dropped on the layer from up to 32 starts, and the lowest were briefly annealed with the layer. A reaction's own start counts as bound too, unless the potential's way in to it has a hump that would hinder it. A lower start behind such a hump is noted, or listed as a reaction if it binds by over 1.8 eV. Each search's energies count from the lowest, in DFT, of a few forms of the layer alone, among them any lower one that it had itself made. These reactions were searched, unless a note says otherwise: the sort that is fastest on the clean face and up to two others, at the roomiest places that the layer leaves, and the likeliest of a few sorts of attack on the inhibitor. For each, the precursor was lowered into the layer from up to 32 starts, held with its bonds half made, and annealed. The lowest structures were climbed to saddles, or scanned along those bonds. Where the top was low, the precursor was also drawn back out by stages, to look for a higher point on its way in. DFT then converged the best path's top and its products, but didn't follow the path between them. A saddle has a negative curvature in DFT along the reacting bonds, and may have soft unstable motions besides. Where none was reached, the top is a structure that springs held, without the springs' energy, which can lie above or below the true saddle. Where the way in has a top too, the values are for the one whose free energy at 500 K is estimated to be higher, and each rate takes whichever is higher by its own method and temperature. A second learned potential also annealed some of the best structures, and its structure is used where DFT found that clearly lower. A lower pose or path, or another reaction altogether, may exist.", "states": "All of these are r²SCAN+rVV10's, unless a key names another method. An atom's number is its place in the cell, and a bonded neighbour is any atom within about 1.3 times the sum of the covalent radii, which at a saddle can be a mere contact. Energies count from the surface before the step, with any arriving gas far away. Atoms' moments are Hirshfeld's. A slab's gap and edges are those of the whole thin slab at its k-points, surface states and underside included, so they aren't the material's own. The dipole is the whole cell's, and is positive where its positive end is on top. The room above a site is the mean distance to the inhibitors' nearest heavy atom from points 1.5, 3 and 4.5 Å above it, each counted up to 6 Å. Positions are those of the precursor and the atoms that hold it, with the vacuum along +z.", "rates": "Rates are by transition-state theory, from each named method's energies on r²SCAN+rVV10's structures, with a value for each temperature. The spread is the range of the methods' logarithms. rev-vdW-DF2 and optB88-vdW are close kin, so their agreement shows little. Gases are ideal, with their translation, rigid rotation, symmetry number and spin. Vibrations from the clean face are r²SCAN+rVV10's harmonic ones for the same sort of state without the inhibitor, so they leave out any entropy that crowding takes. Estimated vibrations come from a rule of ours, which turns a gas's rigid motions into soft vibrations and is fitted to calculated ones, so their prefactors are only typical ones. On 919 calculated states, most of them outside that fit, it misses the free energy's thermal part by 12% on average (about 13-fold in a rate at 280 °C), and by far more with bulky ligands, so it's shifted to match a like calculated state where there is one. Every site is taken to cover 0.2 nm², to match the calculated one, to ignore its neighbours and to trap each molecule that strikes it while it's empty. Desorption follows from that by detailed balance. “At once” marks a constant over kT/h, about 10¹³ s⁻¹, where this theory fails and no spread is given. A reaction's rate is how fast an unreacted site is converted for good, if that were its only reaction. A product can fall back until its by-product leaves, or until a further step uses it up, which is assumed to take a second. Only the time that a site spends unreacted is counted, so a rate can exceed that step's. The rate includes the wait for a molecule, so it can't exceed the collisions, and methods that all reach that limit may still differ on the barrier. Tunnelling, other conformers and a weakly bound molecule's free gliding are left out, so the spread isn't the whole error. These are single steps on an ideal face, and not rates of growth."}, "known_errors": ["This method's transition states missed our check against measurements: r²SCAN+rVV10 put 18 of 19, mostly of small molecules on silicon and metals, lower against the gas than experiments do, and was off by 0.38 eV on average (76% of their mean size, or 3.7 decades in a rate at 250 °C), and rev-vdW-DF2 by 0.30 eV (59%). A second check judged r²SCAN+rVV10's mean errors by pass marks that we fixed beforehand. Its measurements are mostly of small molecules, and its desorptions mostly of weakly bound ones, near 200 K. The 55 free-energy barriers to desorption from metals were 22% off, mostly too high, which passes, but is no better than guessing one value for all (rev-vdW-DF2 was 30% off, mostly too low, and misses). Without Au and Ag r²SCAN+rVV10's error is 32%, which would miss. The 31 on bare oxides and graphite were 18% off, which passes (rev-vdW-DF2 was 29% off, and misses). The 20 prefactors of desorption were 1.5 decades off, mostly too high, which only just passes, but is no better than guessing one value for all. The 16 free-energy barriers to a first reaction on metals were 26% off, mostly too low, which misses (rev-vdW-DF2 was 26% off, mostly too low, and misses). The 14 free-energy barriers to a layer's decomposition on metals were 51% off, mostly too high, which misses, and is no better than guessing one value for all (rev-vdW-DF2 was 50% off, and misses). The worst was four times too high, in a perfect layer that left its fragments no free site, and 3 more layers gave no value. The 10 chances that a precursor reacts at a collision were 4.2 decades off, too high in 8, which misses, and is no better than guessing one value for all (rev-vdW-DF2 was 4.0 decades off, too high in 8, and misses). About half of those references are our estimates from the dose that saturates a face, whereas the calculation is for its best site. The 12 chances that H₂ or CH₄ reacts at a collision with a metal were 1.6 decades off, too high in 12, which passes (rev-vdW-DF2 was 1.0 decades off, too high in 10, and passes). The 43 full layers' densities were 27% off, which misses. On metals the outcome was right for 42 of 43 molecules that react on heating, and 18 of 27 that leave whole, which misses. Another 5 of its slowest cases hadn't ended. No rate was checked for a precursor of Mo, Ru or Hf, on a native oxide, or for any precursor on a layer.", "The layer is one packing in a small periodic cell, on an ideal slab, and a missing molecule repeats in every cell. A real layer has a range of gaps, and boundaries and dirt, and can spread aside to make room. A co-reactant can also change it, as by hydrolysing a silane's remaining ligands. So these numbers don't say whether a real film grows. No barrier in a layer has been checked against a measurement.", "Forty cases on layers were searched again, from another seed and with twice the effort. In r²SCAN+rVV10, 76 bound states moved by 0.06 eV on average (5% of the binding), and three were lower by 0.2 to 0.9 eV. 126 reactions' tops moved by 0.15 eV (13% of their mean distance from the gas's level): 12 were lower by 0.2 to 1.3 eV, and 14 higher by 0.2 to 1.0. So the fastest rate at 250 °C moved over a hundredfold on 17 of 75 faces. Both searches share their potentials and their rules for sites, and can miss the same path.", "Outside the rates, energies are electronic ones, extrapolated to no smearing, with no zero-point, thermal or entropy terms and no spin–orbit coupling. They hold for this slab and coverage, and the slab's size wasn't varied for this case.", "These are calculated steps on ideal slabs, and no forecast of whether or where a film grows, even where the methods agree. A rule that we built on such steps called 22 of 50 published cases of selective deposition rightly (44%), where always saying “no selectivity” gets 25.", "The Si₃N₄ slab isn't in its lowest form. The values here count from the slab as it was prepared, unless they say otherwise."], "doubts": ["This is one patch of 1.2 nm² of one glass, whose sites differ from each other and from other patches'. Its top has tetrahedra that share an edge, which may be unusually reactive."], "on_the_full_layer": {"the_layer_alone": {"room_above_the_roomiest_site_Å": 4.1, "gap_eV": {"r²SCAN+rVV10": 3.35, "HSE06-D3(BJ)": 3.76}, "band_edges_from_the_vacuum_eV": {"r²SCAN+rVV10": {"highest_filled": -3.84, "lowest_empty": -0.49}, "HSE06-D3(BJ)": {"highest_filled": -4.42, "lowest_empty": -0.66}}, "dipole_e_Å": 0.84}, "binding": {"value": {"quantity": "adsorption energy of the whole precursor, which is negative where it binds", "eV": {"r²SCAN+rVV10": -2.46, "HSE06-D3(BJ)": -2.68, "optB88-vdW": -2.32, "rev-vdW-DF2": -1.98}, "agreement": "The slab's 4 methods with dispersion agree on the sign, and span 0.70 eV, or 28% of r²SCAN+rVV10's value."}, "held_by": "bonding of its Mo to the face's N, hydrogen bonding of its Cl to an inhibitor's H and hydrogen bonding of its Cl to the face's H", "shortest_distances_Å": {"its Cl to an inhibitor's H": 2.17, "its Mo to the face's N": 2.36}, "height_of_its_Mo_above_the_undisturbed_layer's_highest_heavy_atom_Å": -0.3, "bader_charge_of_the_bound_molecule_e": -0.95, "notes": ["HSE06-D3(BJ)'s values are less sure, since the program warned of the bound precursor (changed order)."]}, "reactions": [{"sort": "exchange of its Cl with the face's N–H", "equation": "N–H* + MoCl₅ → N–MoCl₄* + HCl"}, {"sort": "an attack at the N that anchors the whole inhibitor, which it carries off", "equation": "[C₄H₁₁N]* + MoCl₅ → [C₄H₁₁N]·MoCl₅", "outcome": "DFT converged a saddle. On the way in between the inhibitors, the potential found no hump that lay above both its own top of the reaction and a level 1.1 eV under the gas.", "doubts": ["Some of these results are doubtful; see the notes after them."], "values": [{"quantity": "energy of the saddle, from the layer and the gas apart", "eV": {"r²SCAN+rVV10": -0.97, "HSE06-D3(BJ)": -0.82, "optB88-vdW": -1.11, "rev-vdW-DF2": -0.82}, "agreement": "The slab's 4 methods with dispersion agree on the sign, and span 0.29 eV, or 30% of r²SCAN+rVV10's value."}, {"quantity": "barrier, from the bound precursor to the saddle", "eV": {"r²SCAN+rVV10": 1.49, "HSE06-D3(BJ)": 1.86, "optB88-vdW": 1.21, "rev-vdW-DF2": 1.16}, "agreement": "The slab's 4 methods with dispersion span 0.70 eV, or 47% of r²SCAN+rVV10's value."}, {"quantity": "reaction energy with all the products on the surface, from the layer and the gas apart", "eV": {"r²SCAN+rVV10": -1.92, "HSE06-D3(BJ)": -1.79, "optB88-vdW": -2.03, "rev-vdW-DF2": -1.73}, "agreement": "The slab's 4 methods with dispersion agree on the sign, and span 0.30 eV, or 16% of r²SCAN+rVV10's value."}, {"quantity": "reaction energy with its last product in the gas, from the layer and the gas apart", "eV": {"r²SCAN+rVV10": -0.58, "HSE06-D3(BJ)": -0.5, "optB88-vdW": -0.41, "rev-vdW-DF2": -0.52}, "agreement": "The slab's 4 methods with dispersion agree on the sign, and span 0.17 eV, or 29% of r²SCAN+rVV10's value."}], "notes": ["HSE06-D3(BJ)'s values are less sure, since the program warned of the reaction's top and the products on the surface (gap may close)."], "states": [{"state": "the reaction's top", "energy_eV": -0.97, "lengths_Å": {"Mo138–N110": 4.09, "N110–Si69": 3.11}, "height_of_its_Mo_above_the_undisturbed_layer's_highest_heavy_atom_Å": 1.7, "bonded_neighbours_Å": {"Si69": "N72 1.69, N70 1.73, N50 1.75, N57 1.78, Si59 2.44", "N110": "H120 1.01, H121 1.01, C109 1.43", "Mo138": "Cl139 2.24, Cl142 2.26, Cl143 2.28, Cl140 2.30, Cl141 2.47"}, "bader_charges_e": {"Si69": 3.19, "N110": -1.2, "Mo138": 1.93}, "moments_muB": {"cell": 1.0, "Mo138": 1.41, "N50": -0.15, "Cl140": 0.13}, "gap_eV": {"r²SCAN+rVV10": 0.04, "HSE06-D3(BJ)": 0.09}, "dipole_e_Å": -0.63}, {"state": "the products on the surface", "energy_eV": -1.92, "lengths_Å": {"Mo138–N110": 2.29, "N110–Si69": 3.71}, "height_of_its_Mo_above_the_undisturbed_layer's_highest_heavy_atom_Å": 0.7, "bonded_neighbours_Å": {"Si69": "N72 1.72, N70 1.72, N50 1.72, N57 1.77, Si59 2.40, Si60 2.57", "N110": "H120 1.02, H121 1.02, C109 1.48, Mo138 2.29", "Mo138": "Cl139 2.26, Cl143 2.31, Cl140 2.32, Cl142 2.34, Cl141 2.42, N110 2.29"}, "bader_charges_e": {"Si69": 3.19, "N110": -1.09, "Mo138": 2.07}, "moments_muB": {"cell": 1.0, "Mo138": 1.15}, "gap_eV": {"r²SCAN+rVV10": 0.03, "HSE06-D3(BJ)": 0.09}, "dipole_e_Å": -0.49}, {"state": "the surface without what leaves", "energy_eV": -0.58, "bonded_neighbours_Å": {"Si69": "N72 1.70, N50 1.72, N70 1.74, N57 1.78, Si59 2.40"}, "bader_charges_e": {"Si69": 3.18}, "gap_eV": {"r²SCAN+rVV10": 3.61, "HSE06-D3(BJ)": 4.13}, "dipole_e_Å": 0.7}], "notes_on_the_results": {"doubts": ["Its saddle wasn't followed down to the reactants and the products."]}}], "not_searched": ["The clean face's reaction MoCl₅ → MoCl₅*, with new covalent bonds wasn't searched here."], "rates": {"celsius": [250, 400, 550], "gas_pressure_Pa": 10, "log10_collisions_with_a_site_per_second": [4.1, 4.1, 4.0], "the_whole_molecule": {"vibrations": "estimated", "entropy_of_adsorption_J_per_mol_K_at_400_C_and_1_bar": -214, "desorption": {"log10_prefactor_per_second_at_400_C": 19.1, "arrhenius_activation_energy_eV_at_400_C": {"r²SCAN+rVV10": 2.41, "rev-vdW-DF2": 1.94, "optB88-vdW": 2.27, "HSE06-D3(BJ)": 2.64}, "log10_rate_constant_per_second": {"r²SCAN+rVV10": [-4.2, 1.0, 4.3], "rev-vdW-DF2": [0.4, 4.6, 7.2], "optB88-vdW": [-2.8, 2.1, 5.2], "HSE06-D3(BJ)": [-6.3, -0.7, 2.9], "spread": [6.7, 5.3, 4.3]}}, "log10_share_of_sites_taken_if_it_did_not_react": {"r²SCAN+rVV10": [0.0, 0.0, -0.4], "rev-vdW-DF2": [0.0, -0.6, -3.2], "optB88-vdW": [0.0, 0.0, -1.1], "HSE06-D3(BJ)": [0.0, 0.0, 0.0], "spread": [0.0, 0.6, 3.2]}}, "reactions": [{"equation": "N–H* + MoCl₅ → N–MoCl₄* + HCl"}, {"equation": "[C₄H₁₁N]* + MoCl₅ → [C₄H₁₁N]·MoCl₅, where the inhibitor's group is in square brackets", "vibrations": "estimated", "over_its_transition_state_from_the_bound_molecule": {"log10_prefactor_per_second_at_400_C": 13.2, "log10_rate_constant_per_second": {"r²SCAN+rVV10": [-1.7, 1.6, 3.7], "rev-vdW-DF2": [1.5, 4.1, 5.7], "optB88-vdW": [1.0, 3.7, 5.4], "HSE06-D3(BJ)": [-5.3, -1.2, 1.5], "spread": [6.8, 5.3, 4.2]}}, "log10_rate_per_site_per_second_if_it_were_the_only_reaction": {"r²SCAN+rVV10": [-1.7, 1.6, 3.2], "rev-vdW-DF2": [1.5, 3.4, 2.6], "optB88-vdW": [1.0, 3.6, 3.9], "HSE06-D3(BJ)": [-5.3, -1.2, 1.4], "spread": [6.8, 4.8, 2.5]}}]}}, "on_the_layer_with_one_molecule_missing": {"the_layer_alone": {"room_above_the_roomiest_site_Å": 5.8, "gap_eV": {"r²SCAN+rVV10": 3.77, "HSE06-D3(BJ)": 4.3}, "band_edges_from_the_vacuum_eV": {"r²SCAN+rVV10": {"highest_filled": -4.36, "lowest_empty": -0.59}, "HSE06-D3(BJ)": {"highest_filled": -4.96, "lowest_empty": -0.66}}, "dipole_e_Å": 0.59}, "binding": {"value": {"quantity": "adsorption energy of the whole precursor, which is negative where it binds", "eV": {"r²SCAN+rVV10": -1.91, "HSE06-D3(BJ)": -1.89, "optB88-vdW": -1.98, "rev-vdW-DF2": -1.75}, "agreement": "The slab's 4 methods with dispersion agree on the sign, and span 0.23 eV, or 12% of r²SCAN+rVV10's value."}, "held_by": "bonding of its Mo to the face's N, hydrogen bonding of its Cl to an inhibitor's H and hydrogen bonding of its Cl to the face's H", "shortest_distances_Å": {"its Cl to the face's H": 2.53, "its Cl to an inhibitor's H": 2.33, "its Mo to the face's N": 2.26}, "height_of_its_Mo_above_the_undisturbed_layer's_highest_heavy_atom_Å": -0.4, "bader_charge_of_the_bound_molecule_e": -0.46, "notes_on_the_results": {"doubts": ["The precursor binds less strongly here than on the full layer. That layer's pose was tried here too, less the missing molecule, and did worse than there."]}}, "reactions": [{"sort": "exchange of its Cl with the face's N–H", "equation": "N–H* + MoCl₅ → N–MoCl₄* + HCl"}, {"sort": "an attack at the N that anchors the whole inhibitor, which it carries off", "equation": "[C₄H₁₁N]* + MoCl₅ → [C₄H₁₁N]·MoCl₅"}], "not_searched": ["The clean face's reaction MoCl₅ → MoCl₅*, with new covalent bonds wasn't searched here."], "rates": {"celsius": [250, 400, 550], "gas_pressure_Pa": 10, "log10_collisions_with_a_site_per_second": [4.1, 4.1, 4.0], "the_whole_molecule": {"vibrations": "estimated", "entropy_of_adsorption_J_per_mol_K_at_400_C_and_1_bar": -214, "desorption": {"log10_prefactor_per_second_at_400_C": 19.1, "arrhenius_activation_energy_eV_at_400_C": {"r²SCAN+rVV10": 1.86, "rev-vdW-DF2": 1.7, "optB88-vdW": 1.93, "HSE06-D3(BJ)": 1.85}, "log10_rate_constant_per_second": {"r²SCAN+rVV10": [1.2, 5.2, 7.7], "rev-vdW-DF2": [2.7, 6.4, 8.7], "optB88-vdW": [0.4, 4.6, 7.2], "HSE06-D3(BJ)": [1.3, 5.2, 7.8], "spread": [2.3, 1.8, 1.5]}}, "log10_share_of_sites_taken_if_it_did_not_react": {"r²SCAN+rVV10": [0.0, -1.1, -3.6], "rev-vdW-DF2": [0.0, -2.3, -4.6], "optB88-vdW": [0.0, -0.6, -3.2], "HSE06-D3(BJ)": [0.0, -1.2, -3.7], "spread": [0.0, 1.7, 1.4]}}, "reactions": [{"equation": "N–H* + MoCl₅ → N–MoCl₄* + HCl"}, {"equation": "[C₄H₁₁N]* + MoCl₅ → [C₄H₁₁N]·MoCl₅, where the inhibitor's group is in square brackets", "vibrations": "estimated", "over_its_transition_state_from_the_bound_molecule": {"log10_prefactor_per_second_at_400_C": 13.2, "log10_rate_constant_per_second": {"r²SCAN+rVV10": [-8.6, -3.8, -0.7], "rev-vdW-DF2": [-7.4, -2.8, 0.1], "optB88-vdW": [-7.2, -2.7, 0.2], "HSE06-D3(BJ)": [-10.7, -5.4, -2.0], "spread": [3.5, 2.7, 2.2]}}, "log10_rate_per_site_per_second_if_it_were_the_only_reaction": {"r²SCAN+rVV10": [-8.6, -4.9, -4.3], "rev-vdW-DF2": [-7.4, -5.1, -4.5], "optB88-vdW": [-7.3, -3.3, -2.9], "HSE06-D3(BJ)": [-10.7, -6.6, -5.7], "spread": [3.4, 3.3, 2.8]}}]}}, "run_times": ["annealing of the layer with the learned potential PET-MAD and D3(BJ), 2 runs (121 to 137 atoms): 511 to 518 s each on 16 vCPUs (AMD EPYC).", "search for the precursor's poses on the layer with the learned potential PET-MAD and D3(BJ), 2 runs (127 to 143 atoms): 615 to 814 s each on 16 vCPUs (AMD EPYC, Intel Xeon).", "search for the precursor's reaction in the layer with the learned potential PET-MAD and D3(BJ), 4 runs (127 to 143 atoms): 2,127 to 2,607 s each on 16 vCPUs (AMD EPYC).", "r²SCAN+rVV10 relaxation of a molecule in the DFT code, with the learned potential PET-MAD choosing the steps, 2 runs (2 to 6 atoms): 12 to 102 s each on 8 vCPUs (AMD EPYC).", "r²SCAN+rVV10 single point of a molecule in the DFT code, with a search for lower electronic states, 2 runs (2 to 6 atoms): 12 to 49 s each on 8 vCPUs (AMD EPYC).", "r²SCAN+rVV10 relaxation, with the learned potential PET-MAD choosing the steps, 29 runs (105 to 143 atoms): 16 to 2,325 s each on 16 vCPUs (AMD EPYC, Intel Xeon).", "anneals by molecular dynamics, and relaxations with a learned potential, and not DFT, 7 runs (127 to 143 atoms): 57 to 178 s each on one shared H100.", "r²SCAN+rVV10 single point, with a search for lower electronic states, 17 runs (105 to 143 atoms): 29 to 1,395 s each on 16 vCPUs (AMD EPYC, Intel Xeon).", "r²SCAN+rVV10 search for a saddle in the DFT code, with the learned potential PET-MAD choosing the steps, 7 runs (127 to 143 atoms): 146 to 6,363 s each on 16 vCPUs (AMD EPYC, Intel Xeon).", "r²SCAN+rVV10 relaxation of a molecule in the DFT code, with the learned potential PET-MAD choosing the steps, 2 runs (22 atoms): 169 to 1,345 s each on 16 vCPUs (AMD EPYC, Intel Xeon).", "r²SCAN+rVV10 single point of a molecule in the DFT code, with a search for lower electronic states, 2 runs (22 atoms): 82 to 89 s each on 16 vCPUs (AMD EPYC, Intel Xeon).", "rev-vdW-DF2 single point, with a search for lower electronic states, 2 runs (121 to 137 atoms): 33 to 39 s each on 16 vCPUs (AMD EPYC).", "optB88-vdW single point, with a search for lower electronic states, 2 runs (121 to 137 atoms): 51 to 53 s each on 16 vCPUs (AMD EPYC, Intel Xeon).", "HSE06-D3(BJ) single point, with a search for lower electronic states (137 atoms): 539 s on 16 vCPUs (Intel Xeon).", "rev-vdW-DF2 single point of a molecule in the DFT code, with a search for lower electronic states, 2 runs (2 to 6 atoms): 10 to 35 s each on 8 vCPUs (AMD EPYC).", "optB88-vdW single point of a molecule in the DFT code, with a search for lower electronic states, 2 runs (2 to 6 atoms): 10 to 52 s each on 8 vCPUs (AMD EPYC).", "HSE06-D3(BJ) single point of a molecule in the DFT code, with a search for lower electronic states (6 atoms): 12 s on one H200.", "HSE06-D3(BJ) single point of a molecule in the DFT code, with a search for lower electronic states (2 atoms): 10 s on 8 vCPUs (AMD EPYC).", "rev-vdW-DF2 single point of a molecule in the DFT code, with a search for lower electronic states, 2 runs (22 atoms): 37 to 77 s each on 16 vCPUs (AMD EPYC, Intel Xeon).", "optB88-vdW single point of a molecule in the DFT code, with a search for lower electronic states, 2 runs (22 atoms): 37 to 55 s each on 16 vCPUs (AMD EPYC).", "HSE06-D3(BJ) single point of a molecule in the DFT code, with a search for lower electronic states, 2 runs (22 atoms): 74 to 111 s each on 16 vCPUs (AMD EPYC).", "rev-vdW-DF2 single points on 7 structures in the DFT code, with a search for lower electronic states, 2 runs (127 to 143 atoms): 496 to 1,474 s each on 16 vCPUs (AMD EPYC, Intel Xeon).", "optB88-vdW single points on 7 structures in the DFT code, with a search for lower electronic states, 2 runs (127 to 143 atoms): 528 to 1,391 s each on 16 vCPUs (AMD EPYC, Intel Xeon).", "HSE06-D3(BJ) single points on 7 structures in the DFT code, with a search for lower electronic states, 2 runs (127 to 143 atoms): 3,647 to 7,529 s each on 16 vCPUs (AMD EPYC, Intel Xeon).", "HSE06-D3(BJ) single point, with a search for lower electronic states (121 atoms): 17 s on one H100."]}